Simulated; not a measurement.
{"formula": "SrTl3", "space_group": "Pm-3m", "property": "Bader charges", "method": {"name": "r²SCAN, with Bader's analysis of the density", "program": "our DFT code", "known_error": "In our tests on over 100 crystals, our DFT code's and VASP's mean charges of an element differed by 0.01 e in the median, and by about 0.3 e at most, in perchlorates, where our DFT code's match a calculation with all the electrons."}, "notes": ["A Bader charge is not an oxidation state: in a salt it's usually smaller, and in an alloy it also counts how the atoms share the space.", "Our own script averages the atoms' charges, and gives any maximum of the density on a bond between two like atoms of a non-metal or metalloid to those atoms.", "Electrons between the atoms, as in an electride, count as an atom's unless the density has a maximum there.", "The values leave out spin–orbit coupling."], "caution": "The crystal's structure or ground state is in some doubt; see the notes after the results.", "structure": {"cell": {"a": 4.947}, "sites": [["Sr", "1a", 0, 0, 0], ["Tl", "3c", 0, 0.5, 0.5]], "relaxed_in": "r²SCAN", "starting_structure": "a calculated one from the Materials Cloud three-dimensional crystals database, as copied in the data set Massive Atomic Diversity"}, "values": {"mean_charges_e": {"Sr": 1.33, "Tl": -0.44}, "mean_basin_volumes_Å3": {"Sr": 20.3, "Tl": 33.6}}, "ground_state": {"method": "r²SCAN", "program": "our DFT code", "energy_above_hull_meV_per_atom": 30, "magnetic_order": "none"}, "notes_on_the_results": {"notes": ["The remaining notes are on the crystal's structure and ground state.", "Another structure of this formula, one from the Materials Project in space group P6_3/mmc, lies 11 meV per atom below the crystal.", "Spin–orbit coupling takes the ground state's density of states at the Fermi level from 0.55 to 0.34 per eV per atom. So large a change may come from a sharp peak, and is then unreliable."]}, "run_times": {"this_property": ["Our DFT code, r²SCAN single point with Bader charges (4 atoms, 2,048 k-points): 10 s on 4 vCPUs (AMD EPYC)."]}}